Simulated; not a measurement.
{"formula": "BaY2Si2O7F2", "space_group": "P-1", "property": "doping limits", "method": {"name": "r²SCAN supercells of the charged native defects, at one k-point, corrected for their size, and set against HSE06's band edges", "program": "VASP 6.6.1, with our DFT code for the band edges and the permittivity, and pydefect 0.10.1 for the correction", "known_error": "Where two crystals' limits differed by 0.75 eV or more, the one with the lower value had reached the higher measured carrier density in 26 of 26 p-type pairs, mostly against three oxides, and 36 of 47 n-type ones, and in wide gaps the limits can be too hopeful by 0.7 eV or more."}, "notes": ["A limit is the Fermi level at which the first of these native defects costs nothing, and says nothing of whether a dopant dissolves or is shallow. The growth may be as rich in F as the element is at 0 K, and isn't limited by the hot gas.", "The remaining notes are on the crystal's structure and ground state.", "The gap in r²SCAN is typically 20 to 30% too narrow, by our tests."], "caution": "Some of these results are doubtful; see the notes after them.", "structure": {"cell": {"a": 5.168, "b": 6.842, "c": 11.744, "alpha": 92.96, "beta": 102.14, "gamma": 111.48}, "sites": [["Ba", "2i", 0.094, 0.3803, 0.2497], ["Y", "2i", 0.1729, 0.2017, 0.624], ["Y", "2i", 0.3166, 0.1948, 0.9559], ["Si", "2i", 0.2722, 0.9321, 0.218], ["Si", "2i", 0.372, 0.7516, 0.5656], ["O", "2i", 0.0215, 0.2737, 0.7909], ["O", "2i", 0.1272, 0.8534, 0.5558], ["O", "2i", 0.1722, 0.0587, 0.1168], ["O", "2i", 0.2942, 0.554, 0.6399], ["O", "2i", 0.3171, 0.0689, 0.3476], ["O", "2i", 0.4253, 0.7027, 0.4395], ["O", "2i", 0.448, 0.1183, 0.7846], ["F", "2i", 0.2862, 0.8261, 0.9457], ["F", "2i", 0.346, 0.4817, 0.0705]], "relaxed_in": "r²SCAN", "starting_structure": "a measured one from the Crystallography Open Database"}, "values": {"host_band_gap_eV": 6.93, "p_type_limit_above_valence_band_eV": null, "n_type_limit_below_conduction_band_eV": 1.26, "growth_for_these_limits": "the best for each doping", "are_only_lower_bounds": true}, "ground_state": {"method": "r²SCAN", "program": "our DFT code", "energy_above_hull_meV_per_atom": 0, "magnetic_order": "none"}, "notes_on_the_results": {"notes": ["The limits are from vacancies of Ba, Y, Si, O and F; the vacancy of a whole Si₂O₇ ion; interstitial Ba, Y, Si, O and F; the antisites F on O, F on Ba, F on Y, F on Si, O on Ba, O on Y, O on Si, Ba on F, Ba on O, Y on F, Y on O, Y on Ba, Si on F, Si on O, Si on Y, O on F, Ba on Y and Y on Si. Of the sites of O, only three were calculated. Net charges are in brackets, with any spin. With its electrons paired, each is taken at its usual charges, or, if it has none, at growing charges of both signs, up to one that is too great for it, and beyond 4 only as far as its ions' full charges lead. Unpaired electrons are tried where one of those states has a level for them. A listed state needn't be the defect's stable one anywhere in the gap, and at a high charge may include carriers that the host traps beside it. No molecular ion was calculated as an interstitial. The supercell has 84 atoms, and its images lie 10.0 Å apart. There, at one mean-value k-point, away from Γ, VASP relaxed 294 defect structures with PBEsol, and then, with r²SCAN, each defect's best at each charge that it held. A relaxation stops, often at its first step in the second functional, once it is predicted to gain under 4 meV more in the first or 8 meV in the second, and that gain is counted. One that runs out of steps may have up to 50 meV left. The size correction (after Kumagai and Oba) uses a static permittivity of 9.1 to 10.8 by axis.", "Aligned by the mean electrostatic potential, HSE06's valence-band top lies 0.81 eV below r²SCAN's, and its conduction-band bottom 0.28 eV above r²SCAN's, whose gap is 5.84 eV with the supercell's settings. The chemical potentials are bounded by the crystal's competing phases, calculated in our DFT code with r²SCAN at 0 K, and by O₂ at 1000 K and 1 bar, with free energies from CODATA and the NIST-JANAF tables. Any lower form of its own formula is ignored.", "p-type limit: not settled, since a calculation gave no energy for interstitial F (+), which might pin first. The structures that did settle put it at 1.71 eV or more, counted from the valence-band top into the gap. With the Fermi level at that value, the F vacancy (+) costs nothing. This is with chemical potentials, counted from the elements at 0 K, of −6.35 eV for Ba, −8.59 eV for Y, −6.86 eV for Si, −1.10 eV for O and −3.17 eV for F, in equilibrium with O₂ gas at 1000 K and 1 bar, solid Ba₄Y₃F₁₇ from the Materials Project, solid SiO₂ from the Materials Project and solid Y₃Si₃O₁₀F from the Materials Project.", "In that growth, with the Fermi level at the valence-band top, the formation energies, in the order in which the donors would pin it, are −1.71 eV for the F vacancy (+), −1.40 eV for F on O (+), −1.38 eV for Y on Ba (+), −1.91 eV for the O vacancy (2+), −2.36 eV for interstitial Y (3+), −3.00 eV for Y on F (4+), −1.66 eV for Ba on F (3+), −3.00 eV for Si on O (6+), −1.99 eV for interstitial Si (4+), −2.41 eV for the Si₂O₇ vacancy (6+), −1.73 eV for Si on F (5+), −1.38 eV for Y on O (5+), −0.25 eV for Ba on O (4+), 0.15 eV for the Si₂O₇ vacancy (5+, spin 1/2), 0.17 eV for interstitial Ba (2+), 0.47 eV for Si on F (4+, spin 1/2), 0.61 eV for Si on O (5+, spin 1/2), 0.90 eV for Y on F (3+, spin 1/2), 0.30 eV for Si on Y (+), 1.26 eV for Si on O (4+), 1.14 eV for interstitial Si (3+, spin 1/2), 1.99 eV for Y on O (4+, spin 1/2), 1.76 eV for Si on F (3+), 1.94 eV for interstitial Y (2+, spin 1/2), 3.82 eV for Ba on O (3+, spin 1/2), 3.01 eV for Ba on F (2+, spin 1/2), 5.60 eV for Y on O (3+), 5.62 eV for Si on O (3+, spin 1/2), 5.15 eV for Y on F (2+), 5.32 eV for O on Si (2+), 2.84 eV for the O vacancy (+, spin 1/2), 5.92 eV for Si on F (2+, spin 1/2), 7.53 eV for F on Si (2+, spin 1/2), 8.39 eV for Si on O (2+), 9.31 eV for Y on O (2+, spin 1/2), 9.58 eV for Ba on O (2+), 5.05 eV for interstitial Ba (+, spin 1/2), 5.72 eV for O on Si (+, spin 1/2), 8.28 eV for Ba on F (+, spin 1), 8.28 eV for F on Si (+), 9.63 eV for Si on F (+), 10.14 eV for Y on F (+, spin 1/2), 12.91 eV for Si on O (+, spin 1/2), 13.42 eV for Y on O (+) and 14.42 eV for Ba on O (+, spin 1/2). For a lower form of Ba on O (2+), a lower form of Y on O (+) and a lower form of Y on O (3+) there is only a rough estimate from PBEsol, by which each would pin the Fermi level later. Around the F vacancy (+), one F atom nearby moves 1.2 Å, to lie between two empty sites, and then has 2 Y at 2.19 Å.", "n-type limit: 1.26 eV, counted from the conduction-band bottom into the gap. With the Fermi level there, the Ba vacancy (2−) and O on F (−) cost nothing. This is in the growth that favours n-type doping most, with chemical potentials, counted from the elements at 0 K, of −2.27 eV for Ba, −2.78 eV for Y, 0.00 eV for Si, −4.74 eV for O and −5.15 eV for F, in equilibrium with elemental Si, solid Ba₄Y₃F₁₇ from the Materials Project and solid Y₂SiO₅ from the Materials Project.", "In that growth, with the Fermi level at the conduction-band bottom, the formation energies, in the order in which the acceptors would pin it, are −2.52 eV for the Ba vacancy (2−), −1.26 eV for O on F (−), −3.41 eV for the Y vacancy (3−), −1.03 eV for interstitial F (−), −2.89 eV for F on Ba (3−), −1.77 eV for interstitial O (2−), −3.08 eV for F on Y (4−), −3.76 eV for O on Y (5−), −3.00 eV for O on Ba (4−), −0.75 eV for Ba on Y (−), −2.90 eV for the Si vacancy (4−), −2.80 eV for F on Si (5−), −2.51 eV for O on Si (6−), −0.98 eV for Si on F (3−), −0.25 eV for O on Y (4−, spin 1/2), 0.17 eV for O on Si (5−, spin 1/2), 0.40 eV for F on Si (4−, spin 1/2), 0.51 eV for the Si vacancy (3−, spin 1/2), 0.59 eV for O on Ba (3−, spin 1/2), 0.80 eV for Si on O (4−), 1.08 eV for F on Y (3−, spin 1/2), 0.80 eV for Si on F (2−, spin 1/2), 1.22 eV for Si on O (3−, spin 1/2), 1.95 eV for O on Si (4−), 1.09 eV for Si on O (2−), 0.58 eV for Y on Si (−), 0.77 eV for the F vacancy (−), 3.36 eV for O on Y (3−), 2.45 eV for F on Ba (2−, spin 1/2), 6.30 eV for Y on F (5−, spin 1/2), 2.54 eV for the Y vacancy (2−, spin 1/2), 5.73 eV for Y on F (4−), 5.77 eV for Ba on F (4−, spin 1/2), 4.62 eV for F on Si (3−), 6.83 eV for Y on O (4−, spin 1/2), 5.57 eV for Y on F (3−, spin 1/2), 5.58 eV for O on Si (3−, spin 1/2), 5.94 eV for Ba on F (3−, spin 1), 4.03 eV for O on Ba (2−), 6.48 eV for Y on O (3−), 2.23 eV for interstitial O (−, spin 1/2), 9.44 eV for Ba on O (4−, spin 1), 2.95 eV for Si on F (−), 5.99 eV for F on Y (2−), 6.00 eV for Y on F (2−), 3.12 eV for Si on O (−, spin 1/2), 6.42 eV for Ba on F (2−, spin 1/2), 6.87 eV for Y on O (2−, spin 1/2), 6.88 eV for O on Y (2−, spin 1/2), 8.67 eV for F on Si (2−, spin 1/2), 9.01 eV for O on Si (2−), 9.64 eV for Ba on O (2−), 6.68 eV for Y on F (−, spin 1/2), 6.94 eV for Ba on F (−), 7.29 eV for Y on O (−), 7.87 eV for F on Ba (−), 8.66 eV for O on Ba (−, spin 1/2), 9.63 eV for Ba on O (−, spin 1/2), 11.48 eV for O on Y (−), 12.32 eV for F on Y (−, spin 1/2), 12.82 eV for O on Si (−, spin 1/2) and 13.20 eV for F on Si (−, spin 1). Where a defect costs more at a greater charge, by these energies it never takes that charge with the Fermi level in the gap. For a lower form of F on Si (5−), a lower form of O on Si (6−), a lower form of Ba on O (2−), a lower form of Ba on O (4−, spin 1), Ba on O (3−), a lower form of Y on F (4−) and a lower form of Si on O (4−) there is only a rough estimate from PBEsol, by which each would pin the Fermi level later. Around the Ba vacancy (2−), its 2 nearest F (at first 2.62 to 2.69 Å away) move about 0.1 Å outwards, and its 7 nearest O (at first 2.69 to 3.04 Å away) move about 0.1 Å outwards.", "HSE06 often falls short in a gap this wide. DD-RSH-CAM, a hybrid whose exact exchange follows the crystal's screening in r²SCAN, puts the band edges 9.0 eV apart, by our DFT code and without spin–orbit coupling. In oxides that is often 0.5 eV or more too wide. With its edges in place of HSE06's, the same defects would give an n-type limit of 1.89 eV. That can't be trusted across so large a difference, but the limits from HSE06 are probably too hopeful.", "F on Ba (+), F on Y (2+), F on Y (+), F on Si (3+), O on Ba (2+), O on Ba (+), O on Y (+), O on Si (4+), O on Si (3+) and the Ba vacancy (−) are left out, since each doesn't hold that charge here, and takes electrons from the valence band or from distant atoms. Whether a defect holds a charge was tested only in PBEsol or r²SCAN, so a state that is left out might be held with the Fermi level between r²SCAN's band edge and HSE06's. One of the runs for each of F on Si (3+) and O on Ba (2−) gave no usable energy, so a cheaper form may have been missed. A hole or an electron in a wide orbital that is made of a band's own states is taken to move with that band's edge from r²SCAN to HSE06. The formation energies above include that change, which is 0.81 eV for the Y vacancy (2−, spin 1/2) and 0.81 eV for F on Y (−, spin 1/2)."]}, "run_times": {"this_property": ["Our DFT code, r²SCAN single point (28 atoms, 30 k-points): 21 s on 4 vCPUs (Intel Xeon Platinum 8488C).", "Our DFT code, HSE06 single point with band energies (28 atoms, 18 k-points, bands at 1 k-point): 2.9 min on 16 vCPUs (AMD EPYC).", "Our DFT code, r²SCAN single point with band energies (28 atoms, 72 k-points, bands at 4 k-points): 14 s on 16 vCPUs (AMD EPYC).", "Our DFT code, r²SCAN DFPT Γ-point phonons, permittivity and Born charges with their ground state (28 atoms, 30 k-points, further k-points of its own for the field's response): 90 s on 16 vCPUs (AMD EPYC).", "pydefect, finite-size charge corrections, 403 runs: 2 to 4 s each on 4 vCPUs, summing to 15 min.", "Our DFT code, r²SCAN DFPT permittivity and Born charges with their ground state (28 atoms, 30 k-points, further k-points of its own for the field's response): 30 s on 16 vCPUs (AMD EPYC).", "Our DFT code, RPA@r²SCAN dielectric matrix at one q-point with its ground state (28 atoms, 4 k-points, 1,560 empty bands, 150 eV screening cutoff): 82 s on 16 vCPUs (AMD EPYC).", "Our DFT code, DD-RSH-CAM single point (28 atoms, 18 k-points): 2.5 min on 16 vCPUs (AMD EPYC).", "Our DFT code, DD-RSH-CAM's screened stand-in single point with band energies (28 atoms, 18 k-points, bands at 1 k-point): 3.0 min on 16 vCPUs (AMD EPYC).", "Its runs, timed or not, include those on the perfect crystal, and any on an element, but not those behind its hull of competing phases."]}}